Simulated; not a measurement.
{"formula": "AgGaSe2", "space_group": "I-42d", "property": "point defect", "of": {"defect": "Ag on Ga's site"}, "method": {"name": "r²SCAN supercell at one k-point, searched from several starting structures in PBEsol, corrected for its size, and set against HSE06's band edges", "program": "VASP 6.6.1, with our DFT code for the band edges and the permittivity, and pydefect 0.10.1 for the correction", "known_error": "This sort of defect wasn't checked systematically, but donors' levels deeper than 0.1 eV were 0.4 eV from measured ones on average, and anion vacancies' 0.6 eV; formation energies were 0.5 eV off for Schottky and Frenkel pairs, nearly all in halides, and a like calculation of neutral oxygen vacancies was 0.8 eV off."}, "notes": ["Where Ag has a partly filled d or f shell, its levels are less sure, since r²SCAN misplaces such a shell.", "Each charge's spin was chosen in PBEsol, at a k-point that splits degenerate levels, so a higher one may be the true one. Only the nearest neighbours are listed, so longer bonds may be left out.", "The remaining notes are on the crystal's structure and ground state.", "r²SCAN puts Cu's and Ag's filled d levels too high, so such a compound's gap is typically 0.6 to 1.1 eV too narrow, and can close."], "caution": "Some of these results are doubtful; see the notes after them.", "values": {"host_band_gap_eV": 1.4, "stable_charges": [0, -1, -2], "further_charges_may_be_stable": true, "transition_levels": [{"charges": "0/-1", "above_valence_band_eV": null, "below_conduction_band_eV": null}, {"charges": "-1/-2", "above_valence_band_eV": 1.05, "below_conduction_band_eV": 0.35}], "formation_energy_with_fermi_level_at_valence_band_top_eV": {"0": null, "-1": 1.57, "-2": 2.62}, "formation_energy_with_fermi_level_in_mid_gap_eV": 0.87, "growth_for_these_energies": {"favours_the_defect": "most", "chemical_potentials_from_elements_at_0_K_eV": {"Ag": -0.2, "Ga": -1.9}, "in_equilibrium_with": ["solid Ag₉GaSe₆ from the Materials Project", "solid AgSe₂ (structure by analogy)"]}, "opposite_growth": {"chemical_potentials_from_elements_at_0_K_eV": {"Ag": 0.0, "Ga": -0.6}, "in_equilibrium_with": ["solid GaSe from the Materials Project"], "adds_to_formation_energy_eV": 1.1}, "unpaired_electrons": {"0": 2, "-1": 1, "-2": 0}}, "structure": {"cell": {"a": 6.016, "c": 10.995}, "sites": [["Ag", "4a", 0, 0, 0], ["Ga", "4b", 0, 0, 0.5], ["Se", "8d", 0.2823, 0.25, 0.125]], "relaxed_in": "r²SCAN", "starting_structure": "a measured one from the Crystallography Open Database"}, "ground_state": {"method": "r²SCAN", "program": "our DFT code", "energy_above_hull_meV_per_atom": 0, "magnetic_order": "none"}, "notes_on_the_results": {"notes": ["Charges from +2 to −4 were calculated, in a supercell of 48 atoms whose images lie 11.0 Å apart. There, at one mean-value k-point, away from Γ, VASP relaxed 20 defect structures with PBEsol, and then, with r²SCAN, the best at each charge that the defect held. A relaxation stops, often at its first step in the second functional, once it is predicted to gain under 4 meV more in the first or 8 meV in the second, and that gain is counted. One that runs out of steps may have up to 50 meV left. The size correction (after Kumagai and Oba) uses a static permittivity of 10.6.", "Aligned by the mean electrostatic potential, HSE06's valence-band top lies 0.36 eV below r²SCAN's, and its conduction-band bottom 0.23 eV above r²SCAN's, whose gap is 0.81 eV with the supercell's settings. Unless it is said below, a deep level stays put while those edges move, so its depth changes by that edge's shift.", "It isn't clear whether one of its orbitals shifts with a band edge from r²SCAN to HSE06, which leaves its acceptor level (between 0.25 and 0.62 eV above the valence-band top) unsettled.", "At a charge of −2, it has 4 Se at 2.59 Å, where Ga had 4 Se at 2.42 Å. At a charge of −1, with one unpaired electron and 47% of the atoms' spin on three Se and one Ag, it has 4 Se at 2.56 to 2.60 Å, where Ga had 4 Se at 2.42 Å. At a charge of 0, with two unpaired electrons and 47% of the atoms' spin on one Ag and four Se, it has 4 Se at 2.56 to 2.59 Å, where Ga had 4 Se at 2.42 Å.", "At a charge of 0 the defect can capture an electron from the conduction-band bottom, which frees 0.78 eV. Its luminescence isn't settled, since its level (0/−1) turns on whether one of its orbitals moves with a band edge, which is in doubt, so these numbers are only for information. The atoms then move, by 1.9 amu^½ Å in mass-weighted distance, and give 0.09 eV to phonons, so the emission peaks at 0.70 eV. Of that relaxation, 0.05 eV is the correction for the cell's size, mostly for the ions' polarisation beyond it. The motion and its forces are only those within the cell. They relax too little within the cell for the phonons' energy to be told from noise, but by a classical estimate the band is 0.16 eV wide at half its height at 300 K. As it came, that energy is 20 meV, for a Huang–Rhys factor of 4.5, which is only for information. The two states' parabolas cross 1.4 eV up, which is the classical barrier to capture without light. Any error in HSE06's gap passes into these energies.", "These further numbers aren't settled. At a charge of −1 the search for a trapped hole found one that is bound by 0.99 eV, but only 19% of it lies on its leading atom. The distortion that traps the hole costs 0.11 eV, so that its light would peak at 0.30 eV.", "These numbers aren't settled, and are only for information. With the Fermi level at the valence-band top, the formation energy came out at 1.47 eV at a charge of +1 and 0.95 eV at 0. Counted from the valence-band top, the runs put the level (0/−1) at 0.62 eV.", "With the Fermi level at the valence-band top, the formation energy is 2.26 eV at a charge of +2. By these runs that charge is never stable, and in a larger cell the defect may not keep it.", "With the Fermi level less than 0.09 eV below the conduction-band bottom its energy is below zero, so it would form until it had pushed the Fermi level back."]}, "run_times": {"this_property": ["Our DFT code, r²SCAN single point (8 atoms, 75 k-points): 5 s on 4 vCPUs (Intel Xeon 6975P-C).", "Our DFT code, HSE06 single point with band energies (8 atoms, 75 k-points, bands at 2 k-points): 47 s on 16 vCPUs (AMD EPYC).", "Our DFT code, r²SCAN single point with band energies (8 atoms, 5×5×5 k-mesh, bands at 4 k-points): 12 s on 4 vCPUs (AMD EPYC).", "Our DFT code, r²SCAN DFPT Γ-point phonons, permittivity and Born charges with their ground state (8 atoms, 5×5×5 k-mesh, 5×5×5 k-mesh for the density and further k-points of its own for the field's response): 45 s on 16 vCPUs (AMD EPYC).", "pydefect, finite-size charge corrections, 28 runs: 1 to 4 s each on 4 vCPUs, summing to 62 s.", "Its runs, timed or not, include those on the perfect crystal, and any on an element, but not those behind its hull of competing phases."]}}